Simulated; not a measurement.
{"formula": "PrSc3(BO3)4", "space_group": "C2/c", "property": "band gap under pressure", "method": {"name": "r²SCAN, from cells of slightly less and more volume with the shape and atoms relaxed, at 0 K", "program": "our DFT code", "known_error": "In our tests of r²SCAN on nine mostly stiff crystals without moments, the gap's dE/d ln V was on average 1.0 eV from the measured one and its dE/dP 7 meV per GPa, though a soft crystal's error per GPa can be many times that; none of those tests used our PAW files with 4f in the core."}, "notes": ["With 4f held in the core, the band edges are those of the other electrons, and the real crystal may have a 4f level between them.", "The remaining notes are on the crystal's structure and ground state.", "Pr is calculated as trivalent, with its 4f electrons held in the core, so their moment and levels are left out. Its PAW file is pslibrary's, regenerated with an added f projector that was set by agreement with VASP.", "Pr's filled 4f level can really lie above the anions' bands, and narrow the gap greatly.", "The gap in r²SCAN is usually too narrow, unless a real 4f level lies inside it."], "values": {"gap_slope_with_pressure_meV_per_GPa": 27.1, "gap_slope_with_log_volume_eV": -4.07, "least_direct_gap_slope_with_log_volume_eV": -4.88, "hydrostatic_bulk_modulus_GPa": 150}, "structure": {"cell": {"a": 7.723, "b": 9.862, "c": 12.039, "beta": 105.2}, "sites": [["Pr", "4e", 0, 0.0347, 0.25], ["Sc", "4e", 0, 0.5745, 0.25], ["Sc", "8f", 0.0479, 0.2503, 0.5251], ["B", "8f", 0.2018, 0.3042, 0.2261], ["B", "8f", 0.2456, 0.0246, 1.0001], ["O", "8f", 0.069, 0.2364, 0.1483], ["O", "8f", 0.0982, 0.0903, 0.9323], ["O", "8f", 0.1117, 0.4051, 0.9317], ["O", "8f", 0.1617, 0.2716, 0.7053], ["O", "8f", 0.2026, 0.4422, 0.2402], ["O", "8f", 0.2468, 0.1151, 0.4949]], "relaxed_in": "r²SCAN", "starting_structure": "a measured one from the Crystallography Open Database"}, "ground_state": {"method": "r²SCAN", "program": "our DFT code", "energy_above_hull_meV_per_atom": 0, "band_gap_eV": 5.04, "magnetic_order_without_4f_moments": "none"}, "notes_on_the_results": {"notes": ["With 2% less and more volume (steps of 0.02 in ln V), and the shape and atoms relaxed, the pressure changes by +3.09 and −2.92 GPa, which is a bulk modulus of 150 GPa. Each 1% of volume changes a by 0.52%, b by 0.11% and c by 0.46%, and the angles too.", "The r²SCAN gap changes by +79 meV when squeezed and by −84 meV when stretched, so dE/d ln V is −4.07 eV and dE/dP is 27.1 meV per GPa.", "The least direct gap changes by +96 meV when squeezed and by −100 meV when stretched, so its dE/d ln V is −4.88 eV and its dE/dP is 32.5 meV per GPa."]}, "run_times": {"this_property": ["Our DFT code, r²SCAN relaxation in a fixed cell, 7 runs (40 atoms, 96 k-points): from 31 s (3 steps) to 55 s (5 steps) on 16 vCPUs (AMD EPYC), summing to 5.1 min.", "Our DFT code, r²SCAN single point with band energies, 3 runs (40 atoms, 24 k-points, bands at 52 k-points): 16 to 19 s each on 16 vCPUs (AMD EPYC), summing to 52 s.", "Together these used 96 vCPU-minutes."]}}